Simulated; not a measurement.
{"formula": "SrCa4InAl5", "space_group": "P-6m2", "property": "plasma frequency and Fermi velocity", "method": {"name": "r²SCAN", "program": "The DFT code and BoltzTraP2 26.3.1", "known_error": "In our tests on 28 metals, its plasma frequencies missed the measured ones by 13% in the median and were mostly too high, most of all in the magnets Fe and FeSn, at 1.7 and 2.6 times the measured."}, "notes": ["BoltzTraP2 interpolated the bands from 1020 irreducible k-points. The sums over the Fermi surface are at 300 K, without spin–orbit coupling. The plasma frequency is Drude's, unscreened. All electrons are taken to have one mean free path λ, which isn't calculated. Correlations that make electrons heavier are left out."], "values": {"plasma_frequency_eV": 2.69, "rms_fermi_velocity_1e5_m_per_s": 3.8, "resistivity_times_mean_free_path_1e-16_ohm_m2": 28.0, "lowest_plasma_frequency_eV": 2.63, "highest_plasma_frequency_eV": 2.81, "resistivity_times_mean_free_path_along_best_axis_1e-16_ohm_m2": 27.7, "resistivity_times_mean_free_path_along_worst_axis_1e-16_ohm_m2": 28.1}, "structure": {"cell": {"a": 5.636, "c": 10.547}, "sites": [["Sr", "1a", 0, 0, 0], ["Ca", "2h", "1/3", "2/3", 0.3294], ["Ca", "2i", "2/3", "1/3", 0.1944], ["In", "1c", "1/3", "2/3", 0], ["Al", "2g", 0, 0, 0.2997], ["Al", "3k", 0.8289, 0.1711, 0.5]], "relaxed_in": "r²SCAN", "starting_structure": "a calculated one from the Open Quantum Materials Database"}, "ground_state": {"method": "r²SCAN", "program": "dft", "energy_above_hull_meV_per_atom": 30, "magnetic_order": "none"}, "notes_on_the_results": {"notes": ["The plasma frequency is 2.63 eV in the ab plane and 2.81 along c, with a root mean square of 2.69. On their own k-mesh, these sums have 0.51 states per eV and atom at the Fermi level.", "The resistivity times λ is 28.1 × 10⁻¹⁶ Ω m² in the ab plane and 27.7 along c, with a harmonic mean of 28.0."]}, "run_times": {"this_property": ["r²SCAN single point with band energies (11 atoms, 196 k-points, bands at 30 k-points): 21 s on 4 vCPUs (AMD EPYC).", "r²SCAN single point with band energies, 8 runs (11 atoms, 196 k-points): from 10 s (bands at 150 k-points) to 39 s (bands at 1,020 k-points) on 16 vCPUs (AMD EPYC), summing to 2.7 min.", "BoltzTraP2, band interpolation and Boltzmann transport, 5 runs (11 atoms, 5 bands): from 3 s (30 irreducible k-points) to 11 s (1,020 irreducible k-points) on 4 vCPUs (AMD EPYC), summing to 25 s.", "Together these used 47 vCPU-minutes."]}}